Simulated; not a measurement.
{"formula": "Mg5Al7O16", "space_group": "P2/m", "property": "surface energy and work function", "of": {"face": "(0 1 0)", "terminations": ["2 O, with 2 Al at 0.10 Å beneath it as cut", "Mg3AlO4, with 2 O at 1.34 Å beneath it as cut"]}, "method": {"name": "r²SCAN on a slab", "program": "dft", "known_error": "In our r²SCAN tests on four faces of Fe and Ni, work functions were 0.25 to 1.0 eV too low, and Fe's mean surface energy matched measurement; other magnets' are untested."}, "notes": ["The slab was started in the crystal's magnetic order, and no other was tried at the face.", "The surface stress is rough: in our test on one face of a metal, it went from 0.8 to 1.9 N/m with the mesh and the thickness.", "The cut breaks 12.8 Al–O (1.90 to 1.94 Å) and 8.5 Mg–O (1.95 to 2.05 Å) bonds per nm², for the two new faces together.", "The slab's two sides differ, so its energy and stress are their means, and any pair of numbers is in the order of the terminations.", "The slab is bare and stoichiometric. A learned potential (PET-OMat) chose its cut and starting positions, from which r²SCAN relaxed it, with its middle held. A reconstruction may have been missed, and no other thickness was tried.", "The remaining notes are on the crystal's structure and ground state.", "Without a U, r²SCAN can turn an insulating oxide or halide with moments into a metal.", "r²SCAN can give a metal moments that are too large, or that the real one lacks, and can choose the wrong order."], "caution": "The crystal's structure or ground state is in some doubt; see the notes after the results.", "structure": {"cell": {"a": 5.748, "b": 5.74, "c": 8.161, "beta": 90.94}, "sites": [["Mg", "1a", 0, 0, 0], ["Mg", "2m", 0.2464, 0, 0.3772], ["Mg", "2n", 0.2482, 0.5, 0.1261], ["Al", "1d", 0.5, 0, 0], ["Al", "1f", 0, 0.5, 0.5], ["Al", "1h", 0.5, 0.5, 0.5], ["Al", "4o", 0.257, 0.2504, 0.7473], ["O", "2m", 0.0419, 0, 0.7507], ["O", "2m", 0.4818, 0, 0.7629], ["O", "2n", 0.0305, 0.5, 0.7357], ["O", "2n", 0.4777, 0.5, 0.7313], ["O", "4o", 0.2504, 0.2789, 0.5126], ["O", "4o", 0.2671, 0.2333, 0.9795]], "relaxed_in": "r²SCAN", "starting_structure": "a calculated one from the Materials Project", "slab": {"atoms": 56, "thickness_A": 11.5, "surface_cell": {"a": 5.75, "b": 8.16, "gamma": 90.9}}}, "values": {"mean_surface_energy_J_per_m2": 1.91, "work_function_eV": [7.19, 5.47], "mean_tensile_surface_stress_averaged_over_directions_N_per_m": -0.1, "outer_atoms_move_out_from_slab_middle_A": [{"O": 0.12}, {"Mg": -0.16, "Al": -0.44, "O": 0.0}]}, "ground_state": {"method": "r²SCAN", "program": "dft", "energy_above_hull_meV_per_atom": 56, "magnetic_order": "ferromagnetic", "kind_of_order_is_decided_in_this_method": false}, "notes_on_the_results": {"notes": ["Another cut of this face gives 1.9 J/m², as the mean of its two sides.", "The remaining notes are on the crystal's structure and ground state.", "The ground state's Fermi level lies about 0.2 eV below a gap of about 5.8 eV, with 1 hole between them for every 28 atoms. A functional without exact exchange, or a high symmetry, can spread out a carrier that the real crystal traps."]}, "run_times": {"this_property": ["The learned potential PET-OMat, first guess at the structure, which DFT may not use (28 atoms): 9 s on 4 vCPUs (Intel Xeon).", "The learned potential PET-OMat, screening and relaxations of candidate slabs, 4 runs: from 72 s (at most 96 atoms, 1 face) to 4.3 min (at most 200 atoms, 5 faces) on 16 vCPUs (Intel Xeon), summing to 10 min.", "r²SCAN relaxation in a fixed cell, 5 runs (56 atoms, spin-polarised, cell with vacuum): from 62 s (35 k-points, 6 steps) to 2.9 min (49 k-points, 6 steps) on 16 vCPUs (AMD EPYC), summing to 7.8 min.", "r²SCAN single point (56 atoms, 100 k-points, spin-polarised, cell with vacuum): 9 s on one H100 GPU.", "r²SCAN single point, 7 runs (spin-polarised): from 33 s (28 atoms, 840 k-points) to 3.5 min (56 atoms, 70 k-points, cell with vacuum) on 16 vCPUs, summing to 13 min.", "r²SCAN single point with band energies (56 atoms, 70 k-points, bands at 29 k-points, spin-polarised, cell with vacuum): 4.4 min on 16 vCPUs (Intel Xeon).", "Together these used 9.4 vCPU-hours and 9 s of an H100.", "These runs were for 5 cuts of its faces together."]}}